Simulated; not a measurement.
{"formula": "DyCo5P3", "space_group": "Pnma", "property": "magnetic ground state among collinear orders", "method": {"name": "r²SCAN", "program": "our DFT code", "known_error": "On metals of V to Ni other than oxides and halides in our tests, it told rightly whether a magnet has a net moment or is an antiferromagnet in 82 of 96, made strong magnets' net moments 14% too large on average, and gave moments to 13 of 22 that have no magnetic order. Its competing phases and elements may have used any of our builds. Put on one zero, their energies agreed within 0.13 meV per atom in nine of ten, but about one magnetic run in fifty ended in another state."}, "notes": ["The moments are spins alone, and a site's is that within a sphere whose radius is about 0.4 of its atom's shortest bond.", "A label such as Co1 counts that element's sites, in the structure's order.", "Dy is calculated as trivalent, with its 4f electrons held in the core, so their moment and levels are left out. Its PAW file is pslibrary's, regenerated with an added f projector that was set by agreement with VASP.", "Plain r²SCAN's moments in the antiferromagnetic metals that we tested were about right where the measured ones are large, but 1 to 2 μB too high where those are about 2 μB or less. Plain r²SCAN also gives moments, small or large, to many metals that have no magnetic order."], "caution": "Some of these results are doubtful; see the notes after them.", "values": {"magnetic_order_without_4f_moments": "antiferromagnetic", "kind_of_order_is_decided_in_this_method": true, "net_moment_without_4f_moments_μB_per_formula_unit": 0.0, "site_moments_without_4f_moments_μB": {"Co1": [0.55, -0.55], "Co2": [0.12, -0.12], "Co3": [0.24, -0.24], "Co4": [0.6, -0.6], "Co5": [1.42, -1.42, 1.39, -1.39]}, "list_of_orders": [{"order": "the ground state's order (spins opposed in all of the Co3–Co3 pairs at 2.49 Å, none of the Co4–Co4 pairs at 2.67 Å and half of the Co1–Co4 pairs at 4.09 Å)", "energy_meV_per_magnetic_atom": -15.4}, {"order": "spins opposed in all of the Co3–Co3 pairs at 2.49 Å, 1/3 of the Co1–Co2 pairs at 2.57 Å, half of the Co4–Co4 pairs at 2.67 Å, all of the Co2–Co3 pairs at 3.45 Å and half of the Co1–Co4 pairs at 4.09 Å", "energy_meV_per_magnetic_atom": -3.2}, {"order": "spins opposed in none of the Co4–Co4 pairs at 2.67 Å and all of the Co1–Co4 pairs at 4.09 Å (0.5 to 1.3 μB on only 3/5 of the Co)", "energy_meV_per_magnetic_atom": -3.0}, {"order": "parallel spins (0.4 to 1.3 μB on only 3/5 of the Co)", "energy_meV_per_magnetic_atom": 0}]}, "structure": {"cell": {"a": 11.625, "b": 3.645, "c": 10.193}, "sites": [["Dy", "4c", 0.2017, 0.25, 0.082], ["Co", "4c", 0.176, 0.25, 0.7799], ["Co", "4c", 0.1979, 0.25, 0.383], ["Co", "4c", 0.4325, 0.25, 0.9672], ["Co", "4c", 0.4877, 0.25, 0.5944], ["Co", "4c", 0.4908, 0.25, 0.2117], ["P", "4c", 0.1129, 0.25, 0.5815], ["P", "4c", 0.3679, 0.25, 0.7713], ["P", "4c", 0.3925, 0.25, 0.3978]], "relaxed_in": "r²SCAN", "starting_structure": "a calculated one from the Materials Project"}, "ground_state": {"method": "r²SCAN", "program": "our DFT code", "energy_above_hull_meV_per_atom": 0}, "notes_on_the_results": {"notes": ["By their coarse meshes of k-points, the list's energies can be several meV off.", "Spins are parallel out to 3.90 Å, and opposed in half of the Co1–Co4 pairs at 4.09 Å and in none at 4.15 Å. That leaves out the Co atoms with smaller moments.", "This is the lowest state found from 60 collinear starts. The list's distances and energies, per magnetic atom, are from rougher runs with fewer k-points, on the structure relaxed from parallel spins. With the two compared states relaxed and with the full k-points, this state lies 17.9 meV per magnetic atom below parallel spins. The list leaves out further states, from −2.7 up. The atoms that count as magnetic here are 3/5 of the Co."]}}